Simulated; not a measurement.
{"formula": "CaRhIn", "space_group": "Pnma", "property": "electron–phonon coupling and superconductivity", "method": {"name": "Harmonic phonons and their coupling to the electrons by linear response in r²SCAN, without spin–orbit coupling, and then the isotropic Eliashberg equations, with an assumed μ* of 0.13, the conventional value (arXiv:cond-mat/9604124), which we take at the phonons' root mean square energy", "program": "dft", "known_error": "In our tests on 39 superconductors it gave 0.3 to 5.5 times the measured transition temperature, and typically 1.3 times, on 20 its λ was typically 1.5 times the value inferred from experiment, and a few metals that hardly superconduct, or don't, got transitions of up to 12 K."}, "notes": ["The mesh of phonons stands for a supercell 12 Å wide. The electrons' smearing of 0.4 eV, with which the phonons were calculated, can hide a weak charge-density wave. For the sums over the Fermi surface, the phonons and their coupling were interpolated onto a much denser mesh.", "A transition temperature of zero means that none was found down to 0.1 K."], "caution": "Some of these results are doubtful; see the notes after them.", "structure": {"cell": {"a": 7.303, "b": 4.339, "c": 8.254}, "sites": [["Ca", "4c", 0.0246, 0.25, 0.1766], ["Rh", "4c", 0.2786, 0.25, 0.8772], ["In", "4c", 0.1507, 0.25, 0.5669]], "relaxed_in": "r²SCAN", "starting_structure": "a calculated one from the Materials Project"}, "values": {"electron_phonon_coupling_lambda": 0.32, "lambda_by_the_element_that_moves": {"Ca": 0.07, "Rh": 0.13, "In": 0.13}, "three_lowest_branches_share_of_lambda_percent": 24, "most_strongly_coupled_share_of_the_zone_that_gives_half_of_lambda_percent": 42, "superconducting_temperature_K": 0.0, "superconducting_temperature_at_other_mu_star_K": {"0.10": 0, "0.16": 0}, "superconducting_temperature_anisotropic_K": 0.0, "sommerfeld_coefficient_with_phonon_enhancement_mJ_per_K2_per_mol_of_formula_units": 4.9, "states_of_both_spins_at_fermi_level_per_eV_per_atom": 0.52, "plasma_energy_eV": 4.4, "root_mean_square_fermi_speed_1e6_m_per_s": 0.55, "coupling_weighted_logarithmic_mean_phonon_energy_meV": 11, "coupling_weighted_root_mean_square_phonon_energy_meV": 14, "lambda_times_mean_square_phonon_energy_meV2": 59, "phonon_energy_below_which_half_of_lambda_lies_meV": 10, "highest_phonon_energy_meV": 26}, "ground_state": {"method": "r²SCAN", "program": "dft", "energy_above_hull_meV_per_atom": 0, "magnetic_order": "none"}, "notes_on_the_results": {"notes": ["With an eighth of the points on the mesh for the Fermi surface, λ comes out within 1%. The full mesh's density of states is within 3% of the converged one. The phonons' own mesh wasn't refined. At q = (0, 0, 0.5), q = (0, 0.5, 0.5), q = (0.5, 0, 0.5) and q = (0.5, 0.5, 0.5) in the reciprocal axes of the cell that is given, where a distortion would double the primitive cell, the phonons are merely interpolated, so an instability there could be missed."]}, "run_times": {"this_property": ["r²SCAN single point (12 atoms, 32 k-points): 9 s on 4 vCPUs (AMD EPYC).", "r²SCAN single point (12 atoms, 360 k-points): 8 s on 16 vCPUs (AMD EPYC).", "r²SCAN relaxation (12 atoms, 160 k-points, 4 steps): 12 s on 16 vCPUs (AMD EPYC).", "r²SCAN DFPT electron–phonon coupling with its ground state, Boltzmann resistivity and Eliashberg equations (12 atoms, 216 k-points, 8-point q-mesh, 4,096-point fine k- and q-mesh): 70 min on 60 vCPUs (Intel Xeon).", "Together these used 70 vCPU-hours."]}}